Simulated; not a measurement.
{"film": "amorphous In–Ga–Zn oxide (In:Ga:Zn = 3:1:2)", "defect": "none", "method": "Plane-wave PAW DFT in VASP 6.6.1, with the potentials In_d, Ga_d_GW, Zn, O and H, at 450 eV, in a periodic amorphous cell of about 72 metal atoms, made self-consistent at the one k-point (¼, ¼, ¼). Each run begins with a rough one in PBEsol, which in a charged cell gives a BRMIX warning, as it starts from neutral atoms. Every run is a single point at a structure that r²SCAN relaxed in our DFT code, in a cell that a learned potential had quenched. r²SCAN and LAK are meta-GGAs, and HSE06 is a screened hybrid. A quadrupole coupling, as NMR sees it, is C_Q = eQV_zz/h, where V_zz is the largest principal value in size of the electric field gradient at the nucleus, with the atoms at rest and no spin. η is that tensor's asymmetry, from 0 to 1, and near 1 the sign of C_Q means little. Q is 2.85783 for ²H, −25.58 for ¹⁷O, 772 for ¹¹⁵In, 107 for ⁷¹Ga and 122 for ⁶⁷Zn, in mb (Pyykkö, Mol. Phys. 116, 1328, 2018), the last good to 8%. The cores are frozen, so their polarisation is left out. Semicore r²SCAN frees the s and p shells under the metals' d shells, with their _sv_GW potentials at 520 eV. In, Ga and Zn count as bonded to O within 2.65, 2.35 and 2.5 Å, and to H within 2.45, 2.2 and 2.25, and H to O within 1.3.", "film's_making": "The film is modelled by 7 cubic, periodic and stoichiometric cells of 168 atoms, with no surface and no hydrogen of their own. A learned potential cooled each from a melt, at 10 K/ps from 1,900 to 700 K, at no pressure. 1 more of this film's cells was dropped for beginning to crystallise. r²SCAN relaxed the cells to zero pressure, though a cube keeps a shear stress of about 1 GPa, and aged them: it put a vacancy (neutral, and +2) or a proton at each O, or a hydride beside each metal atom, relaxed, undid that and relaxed again, and kept any form that was over 0.04 eV lower with no O–O or metal–metal bond. A wider search can still find lower ones. A sputtered or ALD film isn't made so, and its structure may differ.", "known_errors": "Against PySCF's r²SCAN with all electrons in 11 small molecules, the gradients at In, Ga and Zn were on average 10 to 12% too small with the usual potentials, and 2 to 4% with semicore ones, which free the next s and p shells. With either they were about 4% too small at O, and 3% too large at H. In four cells of amorphous InGaZnO₄, semicore potentials raised In's by 10%, Ga's by 9% and Zn's by 4%. No value here is corrected for that. In five defects' cells with the usual potentials, a cutoff of 600 eV or four k-points moved an element's in r²SCAN by under 1% on average. No larger cell was tried, and no second code has repeated a film.", "lab_check": "Against seven measured couplings of Zn, Ga and O in crystalline oxides and hydroxides, r²SCAN's median miss was 20%, which misses our bar of 15%, LAK's 20% and HSE06's 18%. r²SCAN's were 20 to 26% too small at three Ga, 43% at the one Zn, and up to 17% too large at three O. With semicore potentials, which we tried afterwards, its median miss was 18%. We found none at In or H, or in a film.", "series": "Quadrupole couplings: perfect cells of amorphous In–Ga–Zn oxide (In:Ga:Zn = 3:1:2)", "cell": {"name": "cell 6", "atoms": "In36 Ga12 Zn24 O96", "side_Å": 12.86, "film's_density_g/cm³": 6.19}, "¹¹⁵In": {"columns": "the atom (and its neighbours), its shortest and longest bonds in Å, C_Q in MHz in r²SCAN, LAK, HSE06 and semicore r²SCAN, and η in r²SCAN", "rows": ["0 (5 O) 2.04 2.26 163 161 172 175 0.69", "1 (5 O) 2.04 2.21 -336 -334 -355 -363 0.72", "2 (5 O) 2.06 2.17 116 113 123 122 0.28", "3 (5 O) 2.09 2.28 359 356 378 387 0.40", "4 (5 O) 2.06 2.26 -330 -329 -350 -351 0.23", "5 (6 O) 2.10 2.36 -105 -105 -111 -112 0.45", "6 (6 O) 2.14 2.29 185 184 194 209 0.37", "7 (6 O) 2.06 2.31 -192 -190 -199 -192 0.78", "8 (6 O) 2.06 2.63 280 277 294 295 0.45", "9 (5 O) 2.08 2.19 127 124 131 144 0.55", "10 (6 O) 2.05 2.35 -290 -289 -307 -306 0.19", "11 (5 O) 2.05 2.34 -215 -213 -225 -232 0.80", "12 (6 O) 2.12 2.42 -108 -108 -114 -115 0.77", "13 (6 O) 2.10 2.39 207 206 218 226 0.23", "14 (6 O) 2.09 2.38 -275 -273 -290 -290 0.38", "15 (5 O) 2.03 2.28 -319 -318 -340 -345 0.28", "16 (6 O) 2.07 2.40 293 291 308 316 0.52", "17 (5 O) 2.03 2.32 -115 -113 -122 -127 0.10", "18 (6 O) 2.07 2.36 138 137 145 151 0.72", "19 (5 O) 2.02 2.27 -329 -326 -348 -344 0.41", "20 (6 O) 2.08 2.36 204 202 214 233 0.33", "21 (5 O) 2.04 2.45 -283 -280 -300 -300 0.84", "22 (5 O) 2.06 2.22 -115 -113 -121 -125 0.64", "23 (6 O) 2.18 2.35 185 183 194 198 0.63", "24 (5 O) 2.03 2.25 123 121 131 128 0.58", "25 (6 O) 2.11 2.29 -182 -182 -190 -191 0.61", "26 (5 O) 2.09 2.26 -233 -229 -245 -256 0.54", "27 (6 O) 2.14 2.39 177 177 186 190 0.81", "28 (5 O) 2.13 2.19 212 209 224 236 0.50", "29 (6 O) 2.07 2.58 359 357 376 380 0.25", "30 (5 O) 2.08 2.31 218 215 230 243 0.68", "31 (6 O) 2.06 2.53 -110 -109 -115 -124 0.68", "32 (6 O) 2.14 2.32 -129 -128 -136 -139 0.28", "33 (7 O) 2.14 2.43 -122 -121 -128 -138 0.66", "34 (5 O) 2.07 2.34 180 178 188 204 0.96", "35 (6 O) 2.07 2.62 -210 -209 -220 -227 0.85"], "mean_size_of_C_Q_MHz": {"all": {"r²SCAN": 209, "LAK": 207, "HSE06": 220, "semicore r²SCAN": 225}, "the 17 with 5 O": {"r²SCAN": 222, "LAK": 220, "HSE06": 234, "semicore r²SCAN": 240}, "the 18 with 6 O": {"r²SCAN": 202, "LAK": 200, "HSE06": 212, "semicore r²SCAN": 216}}}, "⁷¹Ga": {"columns": "the atom (and its neighbours), its shortest and longest bonds in Å, C_Q in MHz in r²SCAN, LAK, HSE06 and semicore r²SCAN, and η in r²SCAN", "rows": ["36 (4 O) 1.81 1.90 -16.0 -16.0 -16.7 -18.0 0.75", "37 (4 O) 1.84 1.88 20.4 20.2 21.0 22.3 0.07", "38 (5 O) 1.86 2.12 9.4 9.3 9.7 10.0 0.90", "39 (4 O) 1.83 1.89 18.2 18.2 19.0 19.6 0.77", "40 (4 O) 1.84 1.87 8.6 8.7 9.0 9.3 0.85", "41 (4 O) 1.81 1.94 17.1 17.3 18.0 18.3 0.23", "42 (4 O) 1.85 1.90 14.3 14.4 14.9 16.2 0.65", "43 (5 O) 1.87 1.97 5.5 5.4 5.5 5.3 0.24", "44 (5 O) 1.87 2.00 10.3 10.4 10.7 10.9 0.40", "45 (4 O) 1.81 1.89 -16.2 -16.3 -17.0 -18.1 0.72", "46 (5 O) 1.80 1.99 -6.5 -6.5 -6.9 -6.3 0.72", "47 (4 O) 1.80 1.91 25.5 25.5 26.3 27.6 0.63"], "mean_size_of_C_Q_MHz": {"all": {"r²SCAN": 14.0, "LAK": 14.0, "HSE06": 14.6, "semicore r²SCAN": 15.2}, "the 8 with 4 O": {"r²SCAN": 17.0, "LAK": 17.1, "HSE06": 17.7, "semicore r²SCAN": 18.7}, "the 4 with 5 O": {"r²SCAN": 7.9, "LAK": 7.9, "HSE06": 8.2, "semicore r²SCAN": 8.1}}}, "⁶⁷Zn": {"columns": "the atom (and its neighbours), its shortest and longest bonds in Å, C_Q in MHz in r²SCAN, LAK, HSE06 and semicore r²SCAN, and η in r²SCAN", "rows": ["48 (4 O) 1.94 2.07 -15.4 -15.6 -15.9 -16.3 0.84", "49 (5 O) 1.96 2.21 -18.4 -18.9 -19.1 -19.3 0.38", "50 (4 O) 1.86 2.08 -32.6 -32.7 -34.4 -32.2 0.54", "51 (4 O) 1.90 2.07 18.6 19.0 19.1 19.0 0.80", "52 (4 O) 1.88 2.10 -21.0 -21.2 -21.9 -21.3 0.62", "53 (5 O) 1.99 2.12 13.8 14.2 13.8 14.4 0.78", "54 (4 O) 1.93 2.14 30.2 30.9 30.5 31.8 0.59", "55 (4 O) 1.89 2.06 19.4 19.6 -20.0 20.1 0.97", "56 (4 O) 1.91 2.15 -24.2 -24.6 -25.6 -25.3 0.36", "57 (6 O) 2.07 2.43 15.8 16.2 15.8 17.5 0.35", "58 (4 O) 1.90 1.99 -15.3 15.6 -16.1 15.6 1.00", "59 (5 O) 1.94 2.49 -14.0 -14.4 -14.3 -15.2 0.79", "60 (4 O) 1.90 2.02 -20.0 -20.2 -20.8 -19.9 0.71", "61 (5 O) 1.93 2.26 14.2 14.5 14.6 14.7 0.31", "62 (5 O) 2.03 2.36 -11.4 -11.9 -12.0 -13.0 0.54", "63 (4 O) 1.93 1.98 -20.2 -20.5 -21.2 -21.4 0.94", "64 (4 O) 1.93 2.02 15.2 15.4 15.5 16.0 0.82", "65 (5 O) 2.04 2.22 -6.7 -6.9 -6.9 -7.4 0.86", "66 (4 O) 1.91 2.08 -20.9 -21.1 -21.8 -21.5 0.81", "67 (6 O) 2.05 2.42 12.5 13.0 12.8 12.7 0.44", "68 (4 O) 1.87 2.05 -25.6 -25.8 -26.9 -25.8 0.83", "69 (4 O) 1.92 2.05 -17.7 -18.0 -18.2 -18.1 0.56", "70 (5 O) 1.95 2.22 -16.2 -16.6 -16.8 -16.8 0.27", "71 (4 O) 1.94 2.06 13.4 13.7 13.8 13.8 0.29"], "mean_size_of_C_Q_MHz": {"all": {"r²SCAN": 18.0, "LAK": 18.4, "HSE06": 18.6, "semicore r²SCAN": 18.7}, "the 15 with 4 O": {"r²SCAN": 20.7, "LAK": 20.9, "HSE06": 21.4, "semicore r²SCAN": 21.2}, "the 7 with 5 O": {"r²SCAN": 13.5, "LAK": 13.9, "HSE06": 13.9, "semicore r²SCAN": 14.4}}}, "¹⁷O": {"columns": "the atom (and its neighbours), its shortest and longest bonds in Å, C_Q in MHz in r²SCAN, LAK, HSE06 and semicore r²SCAN, and η in r²SCAN", "rows": ["72 (InZn3) 1.99 2.08 2.39 2.27 2.50 2.38 0.93", "73 (In2Zn2) 1.98 2.16 2.76 2.63 2.84 2.75 0.55", "74 (InGaZn2) 1.93 2.25 1.57 1.50 1.65 1.57 0.18", "75 (In3Ga) 1.93 2.58 -2.64 -2.47 -2.76 -2.64 0.96", "76 (In4) 2.17 2.33 4.22 3.95 4.49 4.22 0.36", "77 (In3Zn) 1.88 2.28 -2.84 -2.64 -3.06 -2.83 0.59", "78 (InGaZn) 1.85 2.08 5.11 4.78 5.32 5.11 0.73", "79 (InGaZn) 1.83 2.30 2.72 2.59 2.83 2.73 0.84", "80 (InGaZn) 1.81 2.09 4.80 4.42 5.06 4.80 0.77", "81 (In2Zn) 1.91 2.06 5.19 4.74 5.47 5.18 0.36", "82 (InGaZn) 1.83 2.25 5.26 4.92 5.47 5.27 0.81", "83 (InGaZn2) 1.83 2.42 3.57 3.23 3.79 3.57 0.93", "84 (In3) 2.03 2.14 5.07 4.70 5.33 5.06 0.36", "85 (In3Zn) 2.06 2.17 1.24 -1.07 1.46 1.23 0.85", "86 (In4) 2.06 2.36 2.06 1.93 2.17 2.06 0.72", "87 (In3Zn2) 2.01 2.53 -2.39 -2.35 -2.44 -2.37 0.96", "88 (Ga2Zn) 1.84 2.02 -3.00 -2.88 -3.07 -3.01 0.83", "89 (InGa2) 1.86 2.08 3.43 3.18 3.63 3.44 0.49", "90 (In3) 2.09 2.15 5.32 4.95 5.55 5.30 0.53", "91 (In2Ga) 1.90 2.09 4.06 3.70 4.33 4.07 0.56", "92 (In3Zn) 1.90 2.27 -1.52 -1.44 -1.61 -1.53 0.94", "93 (In3) 2.02 2.23 4.23 3.89 4.52 4.23 0.35", "94 (In2GaZn) 1.98 2.26 -1.05 -0.99 -1.01 -1.03 0.92", "95 (In3Ga) 1.99 2.36 -3.32 -3.14 -3.43 -3.30 0.73", "96 (In2Zn2) 1.97 2.15 1.29 1.27 1.33 1.29 0.28", "97 (In4Zn) 2.11 2.49 -2.10 -1.96 -2.24 -2.09 0.92", "98 (InGaZn2) 1.90 2.15 -2.19 -2.07 -2.34 -2.20 0.08", "99 (In2Zn2) 1.95 2.21 1.52 1.40 1.67 1.51 0.45", "100 (In3Ga) 1.88 2.42 2.80 2.63 2.89 2.79 0.69", "101 (InGa2) 1.84 2.34 4.42 4.16 4.62 4.45 0.61", "102 (InGaZn) 1.87 2.16 2.99 2.75 3.18 3.01 0.39", "103 (GaZn3) 1.85 2.11 -3.28 -3.24 -3.36 -3.28 0.76", "104 (In3Zn) 1.98 2.28 2.34 2.27 2.41 2.33 0.27", "105 (In2GaZn) 1.85 2.34 -2.20 -2.14 -2.24 -2.21 0.24", "106 (InZn3) 1.91 2.22 4.33 4.18 4.43 4.31 0.81", "107 (GaZn3) 1.89 2.11 -1.93 -1.84 -1.99 -1.92 0.47", "108 (InGaZn2) 1.87 2.20 -2.07 -2.03 -2.20 -2.09 0.71", "109 (In2GaZn) 1.96 2.26 -2.08 -2.02 -2.06 -2.07 0.53", "110 (In2Zn2) 1.98 2.26 -1.79 -1.65 -1.96 -1.79 0.81", "111 (In3Zn) 2.02 2.28 -1.97 -1.85 -2.04 -1.96 0.66", "112 (In2Zn2) 2.01 2.19 2.41 2.38 2.40 2.39 0.82", "113 (In2Zn) 1.92 2.11 5.27 4.85 5.56 5.27 0.65", "114 (In3Zn) 1.98 2.17 1.05 1.01 1.17 1.05 0.37", "115 (In2Zn) 1.99 2.07 -4.46 -4.25 -4.72 -4.44 0.82", "116 (In3Zn) 2.10 2.21 -2.20 -2.08 -2.30 -2.19 0.88", "117 (In2Zn2) 2.01 2.31 -2.51 -2.46 -2.52 -2.50 0.81", "118 (InGaZn2) 1.92 2.22 3.10 2.97 3.21 3.09 0.62", "119 (In3Zn) 2.14 2.20 -1.43 -1.35 -1.52 -1.43 0.56", "120 (In2Ga) 1.81 2.14 5.22 4.90 5.45 5.23 0.67", "121 (InGaZn2) 1.95 2.18 0.75 0.69 0.85 0.76 0.72", "122 (In2Ga) 1.81 2.23 5.18 4.79 5.44 5.19 0.62", "123 (In4) 2.11 2.36 1.46 1.38 1.49 1.45 0.57", "124 (InGa2Zn) 1.85 2.36 -2.69 -2.51 -2.87 -2.68 0.57", "125 (InGaZn) 1.86 2.18 3.55 3.32 3.68 3.55 0.84", "126 (In2Zn2) 1.90 2.18 -2.27 -2.21 -2.32 -2.27 0.95", "127 (In2Zn2) 2.04 2.15 2.72 2.60 2.85 2.71 0.47", "128 (InZn3) 1.93 2.22 -2.43 -2.34 -2.45 -2.41 0.83", "129 (In2Zn) 1.96 2.22 4.48 4.23 -4.73 4.48 0.99", "130 (InGa2Zn) 1.89 2.14 -2.09 -2.02 -2.18 -2.10 0.19", "131 (In2Zn2) 1.98 2.43 3.82 3.70 3.90 3.82 0.48", "132 (GaZn2) 1.80 1.89 4.77 4.38 4.98 4.78 0.07", "133 (InGaZn2) 1.84 2.26 3.97 -3.79 4.13 3.97 0.99", "134 (In3Ga) 1.94 2.29 2.22 2.10 2.31 2.22 0.76", "135 (In3Zn) 2.05 2.28 2.13 1.92 2.34 2.12 0.08", "136 (In3Zn) 1.96 2.31 2.45 2.21 2.53 2.43 0.61", "137 (In2GaZn) 1.82 2.62 4.31 4.11 4.43 4.30 0.70", "138 (In2GaZn) 1.82 2.29 3.49 3.33 3.65 3.50 0.36", "139 (In3Ga) 1.85 2.38 2.96 2.78 3.08 2.95 0.88", "140 (In2GaZn) 1.87 2.34 2.30 2.19 2.31 2.29 0.92", "141 (InGa2) 1.84 2.12 5.17 4.83 5.39 5.18 0.36", "142 (In2Ga) 1.90 2.20 -4.21 -4.10 -4.30 -4.21 0.67", "143 (In2Ga) 1.87 2.12 4.63 4.29 4.88 4.63 0.21", "144 (In4) 2.08 2.63 -2.64 -2.51 -2.76 -2.62 0.73", "145 (In2Zn2) 1.93 2.35 -1.67 -1.62 -1.79 -1.67 0.57", "146 (In3Ga) 2.00 2.45 -1.97 -1.86 -2.06 -1.96 0.54", "147 (InGaZn2) 1.91 2.14 3.14 2.95 3.29 3.15 0.29", "148 (InZn2) 1.93 2.05 2.96 2.69 3.12 2.94 0.57", "149 (In4) 2.09 2.40 1.93 1.77 2.06 1.92 0.55", "150 (In2GaZn) 1.80 2.28 -2.02 -1.86 -2.14 -2.03 0.69", "151 (In3Zn) 1.99 2.39 -1.71 -1.52 -1.87 -1.72 0.69", "152 (In3Zn) 1.94 2.24 1.95 1.82 1.99 1.94 0.47", "153 (In3Zn) 2.12 2.29 3.90 3.62 4.17 3.89 0.03", "154 (In3Ga) 1.97 2.18 -1.40 -1.38 -1.43 -1.38 0.37", "155 (In4) 2.16 2.23 2.85 2.68 3.01 2.85 0.66", "156 (In2Zn2) 2.04 2.19 -3.92 -3.65 -4.15 -3.90 0.47", "157 (In2Zn2) 2.02 2.25 -2.88 -2.73 -3.05 -2.88 0.62", "158 (InZn3) 2.01 2.11 -2.00 -1.88 -2.15 -2.01 0.66", "159 (InGaZn2) 1.87 2.20 1.96 1.87 2.06 1.97 0.54", "160 (In2Zn2) 1.95 2.22 1.61 -1.49 -1.75 1.60 0.97", "161 (In3) 2.04 2.13 6.08 5.64 6.38 6.07 0.38", "162 (InGaZn) 1.85 2.08 3.97 3.64 4.18 3.97 0.62", "163 (InGaZn2) 1.86 2.17 -4.57 -4.38 -4.75 -4.57 0.39", "164 (In3) 2.03 2.20 3.01 2.73 3.16 3.02 0.73", "165 (In3Zn) 1.92 2.25 -1.97 -1.90 -2.03 -1.96 0.81", "166 (In3Ga) 1.89 2.32 1.62 1.51 1.73 1.61 0.53", "167 (In3Zn) 1.96 2.18 -0.93 -0.87 -0.92 -0.91 0.27"], "mean_size_of_C_Q_MHz": {"all": {"r²SCAN": 2.95, "LAK": 2.78, "HSE06": 3.09, "semicore r²SCAN": 2.95}, "the 27 with 3 metals": {"r²SCAN": 4.39, "LAK": 4.09, "HSE06": 4.61, "semicore r²SCAN": 4.39}, "the 67 with 4 metals": {"r²SCAN": 2.39, "LAK": 2.27, "HSE06": 2.5, "semicore r²SCAN": 2.39}}}, "run_times": ["r²SCAN ground state, with core levels and field gradients, in VASP (168 atoms): 914 s on 16 vCPUs (Intel Xeon).", "LAK ground state, with core levels and field gradients, in VASP (168 atoms): 551 s on 16 vCPUs (AMD EPYC).", "HSE06 ground state, with core levels and field gradients, in VASP (168 atoms): 3,213 s on 16 vCPUs (AMD EPYC).", "semicore r²SCAN ground state, with core levels and field gradients, in VASP (168 atoms): 1,905 s on 16 vCPUs (AMD EPYC)."]}